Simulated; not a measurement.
{"formula": "Ca2IrAl3", "space_group": "P6_3/mmc", "property": "Mössbauer parameters", "of": {"nucleus": "193Ir"}, "method": {"name": "r²SCAN", "program": "dft", "known_error": "These runs use's own PAW data, which differ from the ground state's."}, "notes": ["Spin–orbit coupling is left out, which can move the gradients at and beside Ir. In our tests it moved some heavy elements' by next to nothing, and Bi's in Bi₂Se₃ by over half."], "values": {"sites": {"Ir": {"isomer_shift_mm_per_s": 0.39, "quadrupole_splitting_mm_per_s": -1.77, "Vzz_1e21_V_per_m2": -11.5, "asymmetry": 0, "Vzz_axis": "along c"}}}, "structure": {"cell": {"a": 5.571, "c": 8.706}, "sites": [["Ca", "4f", "1/3", "2/3", 0.0537], ["Ir", "2a", 0, 0, 0], ["Al", "6h", 0.841, 0.682, 0.25]], "relaxed_in": "r²SCAN", "starting_structure": "a calculated one from the Open Quantum Materials Database"}, "ground_state": {"method": "r²SCAN", "program": "dft", "energy_above_hull_meV_per_atom": 0, "magnetic_order": "none"}, "notes_on_the_results": {"notes": ["The parameters are for atoms at rest. Velocities are for the γ ray of 73 keV. The splitting has the sign of eQVzz, for the ground level's tabulated quadrupole moment Q of +751 mb (Stone, IAEA, INDC(NDS)-0833, 2021).", "By Löwdin's projections in the DFT code, Ir's d orbitals hold 8.14 electrons, and dxy + dx²−y² − (dxz + dyz)/2 − dz² is +0.13, with z along the axis of Vzz. These counts move charge from anions to cations, so they compare only between sites with like neighbours, and to about 0.03 electron. A positive imbalance makes Vzz more positive, but uneven p orbitals, which aren't counted, often outweigh it.", "The isomer shift is against Ir metal, from the density at the nucleus by a straight line that is fitted to the measured shifts of 7 sites. So few sites make the known error itself unsure, and five of them are complex ions, which we calculated in salts of our own choice."]}, "run_times": {"this_property": ["r²SCAN single point with electric field gradients (12 atoms, 1,152 k-points): 25 s on 4 vCPUs (Intel Xeon).", "r²SCAN single point with electric field gradients on a coarser k-mesh as a check (12 atoms, 486 k-points): 10 s on 4 vCPUs (Intel Xeon).", "r²SCAN single point (12 atoms, 486 k-points): 18 s on 4 vCPUs (AMD EPYC).", "Together these used 3.5 vCPU-minutes."]}}